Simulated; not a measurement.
{"formula": "Tl3Tb2YS6", "space_group": "C2/m", "property": "relaxed structure and formation energy", "method": {"name": "r²SCAN+rVV10", "program": "our DFT code"}, "notes": ["A learned potential took the relaxation's first steps, and DFT finished it. No distortion of lower symmetry was looked for, except any that an order of spins or orbitals brings, so the crystal may be unstable against one.", "The values with spin–orbit coupling rest on a further run, with no atom moved. All the others leave it out. In our tests on six compounds, our DFT code and VASP differed by 0.01 eV per atom on average in the coupling's effect on the formation energy.", "The hull is built from a list of measured and predicted phases of these elements, in the same method. Most of those were relaxed by a learned potential and then loosely by DFT, which in a few left the potential's cell as it was.", "A label such as Tl1 counts that element's sites, in the structure's order.", "Our list of phases has no other structure of this formula, so none was compared.", "Tb is calculated as trivalent, with its 4f electrons held in the core, so their moment and levels are left out. Its PAW file is pslibrary's, regenerated with an added f projector that was set by agreement with VASP.", "Holding 4f in the core leaves false steps in formation energy from one lanthanide to the next. The energy above the hull mostly cancels these steps. A frozen 4f shell overstates the lanthanides' contraction. In our r²SCAN tests against measured cells, insulators' volumes were typically 2% too large with Pr or Nd and 1 to 2% too small with Dy to Tm, against 0.5% too large with Y, La or Lu.", "The gap in r²SCAN+rVV10 is typically 20 to 30% too narrow, by our tests.", "With spin–orbit coupling a gap in r²SCAN+rVV10 is usually too narrow, so it needn't be nearer the real one than the gap without.", "Its values with spin–orbit coupling are our DFT code's without it, plus the changes that VASP finds in r²SCAN, since our DFT code can't add it with our PAW files that hold 4f electrons in the core."], "structure": {"cell": {"a": 6.932, "b": 12.007, "c": 7.806, "beta": 107.23}, "sites": [["Tl", "2a", 0, 0, 0], ["Tl", "4g", 0, 0.3332, 0], ["Tb", "4h", 0, 0.1667, 0.5], ["Y", "2d", 0, 0.5, 0.5], ["S", "4i", 0.2345, 0, 0.7008], ["S", "8j", 0.2332, 0.3338, 0.7006]], "relaxed_in": "r²SCAN+rVV10", "before_relaxation": {"source": "a calculated one from the Alexandria database", "space_group": "C2/m", "cell": {"a": 7.008, "b": 12.138, "c": 7.873, "beta": 107.26}, "sites": [["Tl", "2a", 0, 0, 0], ["Tl", "4g", 0, 0.333, 0], ["Tb", "4h", 0, 0.1666, 0.5], ["Y", "2d", 0, 0.5, 0.5], ["S", "4i", 0.2336, 0, 0.6987], ["S", "8j", 0.2324, 0.3337, 0.6984]]}}, "values": {"formation_energy_eV_per_atom": -1.735, "energy_above_hull_meV_per_atom": 0, "band_gap_eV": 1.77, "gap_is_direct": false, "least_direct_gap_eV": 2.24, "density_g_per_cm3": 6.49, "volume_Å3_per_atom": 25.86, "magnetic_order_without_4f_moments": "none", "formation_energy_with_spin_orbit_eV_per_atom": -1.701, "band_gap_with_spin_orbit_eV": 1.65, "least_direct_gap_with_spin_orbit_eV": 2.02, "dimensions_of_bonding": 3, "is_polar": false, "nearest_neighbours_Å": {"Tb–S": 2.75, "Y–S": 2.75, "Tl–S": 3.21}, "neighbours": {"Tl1": "6 S (4 at 3.21 and 2 at 3.22 Å) [TlS₆ octahedron, angles 77 to 103°]", "Tl2": "6 S (4 at 3.21 and 2 at 3.22 Å) [TlS₆ octahedron, angles 77 to 103°]", "Tb": "6 S (4 at 2.75 and 2 at 2.76 Å) [TbS₆ octahedron, angles 87 to 93°]", "Y": "6 S at 2.75 Å [YS₆ octahedron, angles 87 to 93°]", "S1": "1 Y at 2.75 Å, 2 Tb at 2.76 Å and 3 Tl (2 at 3.21 and 1 at 3.22 Å)", "S2": "1 Y at 2.75 Å, 2 Tb at 2.75 Å and 3 Tl (2 at 3.21 and 1 at 3.22 Å)"}, "lowest_mixture_of_other_formulas": [{"formula": "TlTbS2", "space_group": "R-3m", "share_of_atoms": 0.667, "formation_energy_eV_per_atom": -1.734, "structure_is_from": "the Materials Project"}, {"formula": "TlYS2", "space_group": "R-3m", "share_of_atoms": 0.333, "formation_energy_eV_per_atom": -1.736, "structure_is_from": "the Materials Project"}], "energy_above_that_mixture_meV_per_atom": 0}, "notes_on_the_results": {"notes": ["Through its 6 S, each Tl shares edges with 6 Tl, 4 Tb and 2 Y, and corners with 4 Tb and 2 Y. Through its 6 S, Tb shares edges with 6 Tl, 3 Tb and 3 Y, and corners with 6 Tl. Through its 6 S, Y shares edges with 6 Tl and 6 Tb, and corners with 6 Tl.", "The formation energy is relative to hcp Tl, hcp Tb (taken without spin, though weak 5d moments would lower that metal by about 20 meV per atom in r²SCAN with 4f frozen), hcp Y (ferromagnetic in r²SCAN+rVV10, unlike the real metal; the moments lower that metal by about 40 meV per Y atom) and orthorhombic S₈.", "No moments survive from a start with parallel spins.", "The band gap is indirect, from the zone-boundary point k = (0, 0, 0.5) to the zone-boundary point k = (0, 1, 0). The least direct gap lies at the zone-boundary point k = (0, 0, 0.5). Here k is in the reciprocal axes of the conventional cell.", "In VASP's r²SCAN, the gap with spin–orbit coupling is 1.70 eV, against 1.82 eV without it. Its band edges weren't searched for again with spin–orbit coupling, so its gap with that may be too wide."], "on_the_method": {"known_error": "On compounds with a large volume per atom in our tests, it missed measured formation enthalpies by 0.06 eV per atom and volumes by 1.7% on average. Its competing phases and elements may have used any of our builds. Put on one zero, their energies agreed within 0.13 meV per atom in nine of ten, but about one magnetic run in fifty ended in another state."}}, "run_times": {"relaxation_and_ground_state": ["The learned potential PET-OMat, first guess at the structure, which DFT may not use (12 atoms): 10 s on 4 vCPUs (AMD EPYC).", "Our DFT code, r²SCAN+rVV10 single point (12 atoms, 32 k-points, spin-polarised): 22 s on 4 vCPUs (Intel Xeon).", "Our DFT code, r²SCAN+rVV10 relaxation, 2 runs (12 atoms): 11 s (32 k-points, 5 steps) and 15 s (135 k-points, 3 steps) on 16 vCPUs (Intel Xeon).", "Our DFT code, r²SCAN+rVV10 single point with band energies, 2 runs (12 atoms, 40 k-points): 4 s (bands at 45 k-points) and 12 s (bands at 77 k-points) on 16 vCPUs."]}}